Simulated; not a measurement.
{"formula": "ZnGa5Al6", "space_group": "C2/m", "property": "electric field gradients and quadrupole couplings", "method": {"name": "r²SCAN", "program": "dft", "known_error": "In our tests on 74 crystals, 83 quadrupole couplings of various elements lay typically 10% from the measured ones, and within 25% four times in five, though small ones can be far off."}, "notes": ["The gradients are for atoms at rest. Vzz is the tensor's principal value of largest size. A coupling is the size of eQVzz/h, for the isotope's tabulated quadrupole moment Q (Stone, IAEA, INDC(NDS)-0833, 2021). A site's number counts its element's sites in the structure's order."], "caution": "Some of these results are doubtful; see the notes after them.", "structure": {"cell": {"a": 9.367, "b": 8.636, "c": 4.92, "beta": 100.51}, "sites": [["Zn", "2a", 0, 0, 0], ["Ga", "2d", 0, 0.5, 0.5], ["Ga", "4g", 0, 0.3296, 0], ["Ga", "4h", 0, 0.1632, 0.5], ["Al", "4i", 0.2501, 0, 0.7549], ["Al", "8j", 0.2485, 0.1653, 0.2513]], "relaxed_in": "r²SCAN", "starting_structure": "a calculated one from the Alexandria database"}, "values": {"sites": {"Zn": {"Vzz_1e21_V_per_m2": -1.67, "asymmetry": 0.02, "isotope": "67Zn", "quadrupole_coupling_size_MHz": 4.94, "highest_NQR_line_MHz": 1.48}, "Ga1": {"Vzz_1e21_V_per_m2": -2.91, "asymmetry": 0.18, "isotope": "69Ga", "quadrupole_coupling_size_MHz": 12.0, "highest_NQR_line_MHz": 6.05}, "Ga2": {"Vzz_1e21_V_per_m2": -2.9, "asymmetry": 0.06, "isotope": "69Ga", "quadrupole_coupling_size_MHz": 12.0, "highest_NQR_line_MHz": 6.0}, "Ga3": {"Vzz_1e21_V_per_m2": -2.38, "asymmetry": 0.19, "isotope": "69Ga", "quadrupole_coupling_size_MHz": 9.84, "highest_NQR_line_MHz": 4.95}, "Al1": {"Vzz_1e21_V_per_m2": 0.71, "asymmetry": 0.65, "Vzz_axis": "at 34° to its shortest bond (to Ga)", "isotope": "27Al", "quadrupole_coupling_size_MHz": 2.52, "highest_NQR_line_MHz": 0.707}, "Al2": {"Vzz_1e21_V_per_m2": 0.75, "asymmetry": 0.3, "Vzz_axis": "at 34° to its shortest bond (to Ga)", "isotope": "27Al", "quadrupole_coupling_size_MHz": 2.66, "highest_NQR_line_MHz": 0.784}}}, "ground_state": {"method": "r²SCAN", "program": "dft", "energy_above_hull_meV_per_atom": 82, "magnetic_order": "none"}, "notes_on_the_results": {"notes": ["At Al1, a coarser mesh of k-points changes the gradient by 7%.", "At Al2, a coarser mesh of k-points changes the gradient by 6%.", "By Löwdin's projections, Al1's p orbital along the axis of Vzz holds 0.66 electrons, and the two across it 0.67 each on average; Al2's p orbital along the axis of Vzz holds 0.65 electrons, and the two across it 0.67 each on average. These counts move charge from anions to cations, so they compare only between sites with like neighbours, and to about 0.03 electron. In our tests an imbalance of under 0.2 electron followed the gradient poorly.", "At Zn, Ga1, Ga2 and Ga3, a coarser mesh of k-points may change the gradient by up to a quarter, or by 0.04 × 10²¹ V/m² where it is small."]}, "run_times": {"this_property": ["r²SCAN single point with electric field gradients, 2 runs (12 atoms): 12 s (500 k-points) and 20 s (1,100 k-points) on 16 vCPUs (AMD EPYC).", "r²SCAN single point (12 atoms, 500 k-points): 13 s on 16 vCPUs (AMD EPYC).", "Together these used 12 vCPU-minutes."]}}